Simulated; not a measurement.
{"formula": "Y2SnGe2", "space_group": "P4/mbm", "property": "band gap", "method": {"name": "HSE06, without phonons or spin–orbit coupling", "program": "dft", "known_error": "In our tests HSE06 closed several narrow gaps, of up to 0.3 eV, and an optical one of 0.75 eV. A zero can also be false where the real crystal has a lower symmetry."}, "structure": {"cell": {"a": 7.439, "c": 4.201}, "sites": [["Y", "4g", 0.1797, 0.6797, 0], ["Sn", "2b", 0, 0, 0.5], ["Ge", "4h", 0.3801, 0.8801, 0.5]], "relaxed_in": "r²SCAN", "starting_structure": "a calculated one from the Alexandria database"}, "values": {"band_gap_eV": 0.0, "band_gap_with_spin_orbit_eV": null}, "ground_state": {"method": "r²SCAN", "program": "dft", "energy_above_hull_meV_per_atom": 27, "band_gap_eV": 0.0, "band_gap_with_spin_orbit_eV": 0.0, "magnetic_order": "none"}, "notes_on_the_results": {"notes": ["HSE06 with spin–orbit coupling wasn't run, since so plain a metal would have no gap with it either."]}, "run_times": {"this_property": ["HSE06 single point with band energies (10 atoms, 64 k-points, bands at 9 k-points): 26 s on 16 vCPUs (AMD EPYC)."]}}